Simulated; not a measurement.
{"property": "XPS core-level shifts at a defect", "host": "wurtzite GaN", "formula": "GaN", "space_group": "P6_3mc", "defect": "As on a site of N next to B on a site of Ga", "symbol": "As_N–B_Ga(+2)", "charge": 2, "series": ["Core-level shifts of As in wurtzite GaN", "Core-level shifts of B in wurtzite GaN", "Core-level shifts of the host's atoms around a guest on a site of N next to B on a site of Ga in wurtzite GaN"], "method": "Every value is calculated by DFT, and not measured, in the plane-wave PAW program VASP 6.6.1. The cell has 156 sites, on a lattice from r²SCAN in our DFT code, with one mean-value k-point, a cutoff of 410 eV, a finer grid for the density than usual and the PAW files As_GW, B_GW, Ga_d_GW and N. The start is the lowest state of this charge in an earlier search of many sites, shapes and spins, in r²SCAN and HSE06. Its relaxation is in the meta-GGA r²SCAN, as a closed shell. That state's bonds, charges and core levels are used to choose at most three atoms, within 5.5 Å of the defect. On that structure, r²SCAN, the screened hybrid HSE06 and the GGA PBEsol give each one's binding energy as the difference of two total energies (ΔSCF), without and with a whole core hole. Its electron leaves the cell, the valence electrons relax, and the atoms and the other core electrons are held. The hole has no spin, and there is no spin–orbit coupling. Such an energy holds a constant of the PAW file, so only its shift is given, from a reference in the same supercell. Our own code aligns each cell with the perfect one by its far atoms' core levels, and takes out the potential of a charged defect's images, as Kumagai and Oba's point charges (Phys. Rev. B 89, 195205) in the crystal's calculated static permittivity. Bader charges are from critic2, with the smooth valence density summed in the whole density's basins, so they can differ from all-electron ones. The warm-ups start from neutral atoms' density, which in a charged cell draws a harmless warning from VASP's mixer (BRMIX).", "definitions": "A positive shift is to a higher binding energy. It's that between two peaks of one sample, with one Fermi level, in the limit of few defects. A defect that moves the Fermi level also moves all the peaks together, which isn't counted. A charged defect's own potential is counted, with no screening by free carriers or by a nearby defect of the other sign. The initial-state part is from the Kohn–Sham core level in the ground state, and the screening part is the rest, which is negative where the electrons screen the hole better than at the reference. The final state is the one that an SCF with a closed shell reached, and there are no satellites, widths or intensities. Few atoms lie beside a dilute defect, so a shift doesn't show that its peak could be seen. A small v is a vacancy.", "lab_check": "This method missed its lab check, whose mark was a mean miss of 25%. On 36 shifts of a host's atom with one or two known bonds changed, r²SCAN's mean miss was 0.63 eV, or 56% of the measured shifts' mean size (59% in HSE06 and 52% in PBEsol). Of the 34 that were measured at 0.3 eV or more, it gave 33 the right sign and 1 almost no shift, but it gave the smaller shift of Si–H in silicon the wrong sign. All are lines of O, C, Si, Ge or As, so no metal's line was checked, and none was measured at a lone defect in a bulk crystal. They are of the same bond at a surface, at an interface or in a film, where its strain, screening and charge differ. Our shift was too large in 13 of the 14 where our defect was charged (mostly O–H), and too small in 15 of the 22 where it was neutral. On 6 shifts between two forms of a guest, mostly in heavily doped or implanted samples, r²SCAN's mean miss was 2.55 eV (89%), with every sign right. Most of that miss is from two shifts in SiO₂ between forms of opposite charge, which it made about 2.5 times too large.", "known_error": "In our tests in r²SCAN, a cell about twice as large moved 35 shifts at 16 charged defects by a mean 0.02 eV (1.5% of their mean size) and at most 0.08, and 12 shifts at 6 neutral ones by a mean 0.04 eV (6%) and at most 0.15, at a deep defect in silicon. A cutoff of 600 eV with harder PAW files for the light elements moved 20 shifts by a mean 0.01 eV (0.7%). Like atoms' core levels in the perfect cells differ by up to 0.04 eV, and mostly by under 0.01, so a shift of under 0.1 eV means little. Searching 61 defects again, with three times the random moves, found a lower state at 7 of their 183 stable charges (4%).", "notes": ["This PAW file for As freezes the shallow 3d shell that holds the hole, which can put its shifts off, above all beside O or F. ", "In our test on one pair of gas molecules, the frozen core of this PAW file for B made the B 1s shift 7% larger than all-electron ΔSCF's in PySCF."], "lines": [{"line": "As 3d", "atom": "As1", "which": "the defect's own As", "neighbours_in_r²SCAN": "1 N at 2.10 Å, 1 B at 2.16 Å and 3 Ga at 2.30 to 2.49 Å", "Bader_charge_in_r²SCAN_e": -0.34, "against": "the line of As_Ga(+2) in the same crystal", "shift_eV": {"r²SCAN": -3.02, "HSE06": -2.95, "PBEsol": -2.76}, "agreement_between_methods": "The three methods agree on the sign. They span 0.26 eV, or 9% of their mean size.", "parts_in_r²SCAN_eV": {"initial_state": -2.9, "screening": -0.12}, "alignment_and_images_included_in_r²SCAN_eV": -0.03, "reference_sites_in_r²SCAN": [{"neighbours": "4 N at 1.83 to 1.84 Å", "Bader_charge_e": 2.1}]}, {"line": "B 1s", "atom": "B2", "which": "the defect's own B", "neighbours_in_r²SCAN": "3 N at 1.53 to 1.55 Å and 1 As at 2.16 Å", "Bader_charge_in_r²SCAN_e": 2.08, "against": "the line of B_Ga(0) in the same crystal", "shift_eV": {"r²SCAN": 0.47, "HSE06": 0.55, "PBEsol": 0.39}, "agreement_between_methods": "The three methods agree on the sign. They span 0.16 eV, or 34% of their mean size.", "parts_in_r²SCAN_eV": {"initial_state": 0.63, "screening": -0.16}, "alignment_and_images_included_in_r²SCAN_eV": 0.71, "reference_sites_in_r²SCAN": [{"neighbours": "4 N at 1.66 to 1.68 Å", "Bader_charge_e": 2.17}]}, {"line": "N 1s", "atom": "N5", "which": "the N whose bonds the defect changes most, or one of several such, which is on or near a site of its own, 1.6 Å from the nearest part of the defect", "neighbours_in_r²SCAN": "1 B at 1.55 Å, 1 As at 2.10 Å and 2 Ga at 2.11 to 2.12 Å", "Bader_charge_in_r²SCAN_e": -1.67, "against": "the line of N in the perfect crystal", "shift_eV": {"r²SCAN": 1.73, "HSE06": 1.86, "PBEsol": 1.6}, "agreement_between_methods": "The three methods agree on the sign. They span 0.26 eV, or 15% of their mean size.", "parts_in_r²SCAN_eV": {"initial_state": 2.15, "screening": -0.42}, "alignment_and_images_included_in_r²SCAN_eV": 0.64, "reference_sites_in_r²SCAN": [{"neighbours": "4 Ga at 1.95 Å", "Bader_charge_e": -1.61}]}], "structure_in_r²SCAN": {"shape": "One As lies 0.39 Å from a 4-fold site of N, with 1 N at 2.10 Å, 1 B at 2.16 Å and 3 Ga at 2.30 to 2.49 Å. One B lies 0.48 Å from a 4-fold site of Ga, with 3 N at 1.53 to 1.55 Å and 1 As at 2.16 Å. Those two atoms are 2.16 Å apart. Of the host's other atoms, these have drawn apart: Ga–N from 1.95 to 2.81 Å.", "largest_force_eV_per_Å": 0.02, "triplet_above_the_closed_shell_at_this_structure_and_k_point_eV": 1.64, "nearest_and_most_shifted_atoms": {"columns": "atom, x, y and z (Å from the defect's middle), Bader charge (e), and initial-state shift (eV; As 3d, B 1s, Ga 2p and N 1s) from its own site in the perfect crystal, or for one of the defect's own atoms from its reference", "rows": ["As1 -0.734 -0.639 -0.467 -0.34 -2.90", "B2 0.734 0.639 0.468 +2.08 +0.63", "N3 0.554 1.983 -0.251 -1.80 +1.17", "N4 0.555 0.422 1.980 -1.80 +1.13", "N5 1.358 -0.524 -0.349 -1.67 +2.15", "Ga6 -1.108 -2.762 0.341 +1.43 +0.84", "Ga7 -1.117 -0.619 -2.744 +1.45 +0.81", "Ga8 -2.827 0.454 0.328 +1.47 +1.22", "Ga9 2.098 3.102 0.270 +1.62 +0.77", "Ga10 0.487 2.198 2.832 +1.62 +0.65", "Ga11 2.063 -0.595 2.783 +1.62 +0.84", "Ga12 -1.079 3.036 0.271 +1.62 +0.79", "N13 0.484 0.360 -3.154 -1.60 +0.47", "N14 0.491 -3.516 -0.418 -1.60 +0.52", "Ga15 0.487 2.100 -2.315 +1.62 +0.85", "Ga16 -1.078 -0.607 2.742 +1.62 +0.99", "Ga17 3.899 0.468 0.325 +1.53 +1.61", "Ga18 1.957 -0.569 -2.377 +1.61 +0.99", "Ga19 1.944 -2.458 0.262 +1.61 +1.01"]}, "references": {"As_Ga(+2)": "One As lies on a 4-fold site of Ga, with 4 N at 1.83 to 1.84 Å.", "B_Ga(0)": "One B lies on a 4-fold site of Ga, with 4 N at 1.66 to 1.68 Å."}, "primitive_cell_Å": ["3.1839 0.0000 0.0000", "-1.5920 2.7574 0.0000", "0.0000 0.0000 5.1846"], "supercell_matrix": [[3, -1, 1], [-2, -3, 2], [1, -2, -2]], "nearest_image_Å": 12.6}, "run_times": ["r²SCAN relaxation in VASP, with core levels and a triplet's single point, 3 runs (156 atoms): 773 to 1,714 s each on 16 vCPUs (AMD EPYC, Intel Xeon).", "r²SCAN relaxation of the perfect cell in VASP, with core levels (156 atoms): 701 s on 16 vCPUs (AMD EPYC).", "r²SCAN single point in VASP, and its Bader charges in critic2, 4 runs (156 atoms): 484 to 612 s each on 16 vCPUs (AMD EPYC, Intel Xeon).", "r²SCAN single points without a core hole and with each, in VASP, from a semilocal warm-up, 4 runs (156 atoms): 958 to 1,271 s each on 16 vCPUs (AMD EPYC).", "HSE06 single point without a core hole, in VASP, from a semilocal warm-up, 4 runs (156 atoms): 2,065 to 3,015 s each on 16 vCPUs (AMD EPYC).", "HSE06 single point with a core hole, in VASP, from a semilocal warm-up, 6 runs (156 atoms): 1,604 to 2,748 s each on 16 vCPUs (AMD EPYC, Intel Xeon).", "PBEsol single points without a core hole and with each, in VASP, from a semilocal warm-up, 4 runs (156 atoms): 443 to 823 s each on 16 vCPUs (AMD EPYC).", "PBEsol single point without a core hole, in VASP, from a semilocal warm-up (156 atoms): 181 s on 16 vCPUs (Intel Xeon)."]}